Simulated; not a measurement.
{"formula": "Na2Ca3Al2F14", "space_group": "I2_13", "property": "infrared spectrum", "method": {"name": "r²SCAN, from the harmonic vibrations at Γ and the Born charges", "program": "dft", "known_error": "In our tests of r²SCAN on 200 measured infrared and Raman lines of 41 crystals, half of the frequencies were within 1.6% and nine in ten within 7%, soft ones worst, but no intensity was compared with a measurement."}, "notes": ["By symmetry, the optical modes are 10A + 10E, seen in Raman spectra alone; and 31T, seen in both Raman and infrared spectra.", "Only a few kinds of bond are examined in naming a mode's motion, so it may also stretch others.", "The lines are at their harmonic, transverse frequencies. Stability away from Γ wasn't calculated. Intensities are areas, averaged over directions and for a mole of the formula as it's written. A relative one has the largest as 100, and is null where symmetry forbids the line. Only the main shares of the kinetic energy are given.", "The remaining notes are on the crystal's structure and ground state.", "The gap of a halide in r²SCAN is typically 25 to 35% too narrow, by our tests."], "structure": {"cell": {"a": 10.201}, "sites": [["Na", "8a", 0.0844, 0.0844, 0.0844], ["Ca", "12b", 0.4663, 0, 0.25], ["Al", "8a", 0.2472, 0.2472, 0.2472], ["F", "8a", 0.4605, 0.4605, 0.4605], ["F", "24c", 0.1194, 0.136, 0.3058], ["F", "24c", 0.1364, 0.3631, 0.8142]], "relaxed_in": "r²SCAN", "starting_structure": "a measured one from the Crystallography Open Database"}, "values": {"infrared_active_lines": 31, "strongest_line_cm-1": 608, "its_intensity_km_per_mol": 1562, "total_intensity_km_per_mol": 5630, "highest_polar_longitudinal_frequency_cm-1": 685, "lines": [{"frequency_cm-1": 82, "symmetry": "T", "relative_intensity": 11, "raman_active": true, "kinetic_energy": "Na 78%, F 18%"}, {"frequency_cm-1": 93, "symmetry": "T", "relative_intensity": 0, "raman_active": true, "kinetic_energy": "Na 49%, F 36%"}, {"frequency_cm-1": 104, "symmetry": "E", "relative_intensity": null, "raman_active": true, "kinetic_energy": "F 48%, Na 31%"}, {"frequency_cm-1": 109, "symmetry": "T", "relative_intensity": 2, "raman_active": true, "kinetic_energy": "F 79%"}, {"frequency_cm-1": 113, "symmetry": "T", "relative_intensity": 0, "raman_active": true, "kinetic_energy": "F 89%", "motion": "turns AlF₆ groups"}, {"frequency_cm-1": 114, "symmetry": "A", "relative_intensity": null, "raman_active": true, "kinetic_energy": "F 92%", "motion": "turns AlF₆ groups"}, {"frequency_cm-1": 124, "symmetry": "E", "relative_intensity": null, "raman_active": true, "kinetic_energy": "F 56%, Na 38%"}, {"frequency_cm-1": 126, "symmetry": "T", "relative_intensity": 0, "raman_active": true, "kinetic_energy": "F 64%, Na 28%"}, {"frequency_cm-1": 135, "symmetry": "T", "relative_intensity": 0, "raman_active": true, "kinetic_energy": "F 45%, Na 29%, Ca 20%"}, {"frequency_cm-1": 146, "symmetry": "A", "relative_intensity": null, "raman_active": true, "kinetic_energy": "F 71%"}, {"frequency_cm-1": 158, "symmetry": "E", "relative_intensity": null, "raman_active": true, "kinetic_energy": "F 55%, Na 27%"}, {"frequency_cm-1": 162, "symmetry": "T", "relative_intensity": 0, "raman_active": true, "kinetic_energy": "F 89%"}, {"frequency_cm-1": 182, "symmetry": "T", "relative_intensity": 11, "raman_active": true, "kinetic_energy": "Ca 60%, F 34%"}, {"frequency_cm-1": 191, "symmetry": "T", "relative_intensity": 0, "raman_active": true, "kinetic_energy": "Ca 56%, F 38%"}, {"frequency_cm-1": 198, "symmetry": "A", "relative_intensity": null, "raman_active": true, "kinetic_energy": "F 76%"}, {"frequency_cm-1": 206, "symmetry": "T", "relative_intensity": 26, "raman_active": true, "kinetic_energy": "F 51%, Ca 39%"}, {"frequency_cm-1": 211, "symmetry": "E", "relative_intensity": null, "raman_active": true, "kinetic_energy": "F 59%, Ca 39%"}, {"frequency_cm-1": 212, "symmetry": "T", "relative_intensity": 1, "raman_active": true, "kinetic_energy": "F 85%", "motion": "bends AlF₆ groups"}, {"frequency_cm-1": 222, "symmetry": "T", "relative_intensity": 19, "raman_active": true, "kinetic_energy": "F 56%, Ca 36%"}, {"frequency_cm-1": 229, "symmetry": "A", "relative_intensity": null, "raman_active": true, "kinetic_energy": "Ca 69%, F 31%"}, {"frequency_cm-1": 239, "symmetry": "T", "relative_intensity": 0, "raman_active": true, "kinetic_energy": "F 94%", "motion": "bends AlF₆ groups"}, {"frequency_cm-1": 249, "symmetry": "A", "relative_intensity": null, "raman_active": true, "kinetic_energy": "F 72%, Na 18%"}, {"frequency_cm-1": 256, "symmetry": "T", "relative_intensity": 2, "raman_active": true, "kinetic_energy": "F 74%, Ca 24%", "motion": "bends AlF₆ groups"}, {"frequency_cm-1": 265, "symmetry": "E", "relative_intensity": null, "raman_active": true, "kinetic_energy": "F 79%, Ca 21%", "motion": "bends AlF₆ groups"}, {"frequency_cm-1": 270, "symmetry": "T", "relative_intensity": 18, "raman_active": true, "kinetic_energy": "Ca 66%, F 30%"}, {"frequency_cm-1": 282, "symmetry": "T", "relative_intensity": 15, "raman_active": true, "kinetic_energy": "Ca 51%, F 38%"}, {"frequency_cm-1": 307, "symmetry": "T", "relative_intensity": 1, "raman_active": true, "kinetic_energy": "F 57%, Na 33%"}, {"frequency_cm-1": 314, "symmetry": "A", "relative_intensity": null, "raman_active": true, "kinetic_energy": "Na 50%, F 46%"}, {"frequency_cm-1": 317, "symmetry": "T", "relative_intensity": 19, "raman_active": true, "kinetic_energy": "F 75%"}, {"frequency_cm-1": 320, "symmetry": "T", "relative_intensity": 53, "raman_active": true, "kinetic_energy": "F 81%"}, {"frequency_cm-1": 332, "symmetry": "E", "relative_intensity": null, "raman_active": true, "kinetic_energy": "F 86%"}, {"frequency_cm-1": 333, "symmetry": "T", "relative_intensity": 3, "raman_active": true, "kinetic_energy": "F 91%", "motion": "bends AlF₆ groups"}, {"frequency_cm-1": 349, "symmetry": "T", "relative_intensity": 3, "raman_active": true, "kinetic_energy": "F 90%", "motion": "bends AlF₆ groups"}, {"frequency_cm-1": 355, "symmetry": "E", "relative_intensity": null, "raman_active": true, "kinetic_energy": "F 94%", "motion": "bends AlF₆ groups"}, {"frequency_cm-1": 356, "symmetry": "A", "relative_intensity": null, "raman_active": true, "kinetic_energy": "F 92%", "motion": "bends AlF₆ groups"}, {"frequency_cm-1": 365, "symmetry": "T", "relative_intensity": 7, "raman_active": true, "kinetic_energy": "F 91%", "motion": "bends AlF₆ groups"}, {"frequency_cm-1": 387, "symmetry": "T", "relative_intensity": 0, "raman_active": true, "kinetic_energy": "F 95%"}, {"frequency_cm-1": 399, "symmetry": "E", "relative_intensity": null, "raman_active": true, "kinetic_energy": "F 98%"}, {"frequency_cm-1": 403, "symmetry": "T", "relative_intensity": 0, "raman_active": true, "kinetic_energy": "F 77%, Al 18%", "motion": "bends AlF₆ groups"}, {"frequency_cm-1": 411, "symmetry": "T", "relative_intensity": 7, "raman_active": true, "kinetic_energy": "F 81%", "motion": "bends AlF₆ groups"}, {"frequency_cm-1": 423, "symmetry": "A", "relative_intensity": null, "raman_active": true, "kinetic_energy": "F 88%", "motion": "bends AlF₆ groups"}, {"frequency_cm-1": 432, "symmetry": "T", "relative_intensity": 20, "raman_active": true, "kinetic_energy": "F 76%, Al 19%"}, {"frequency_cm-1": 445, "symmetry": "E", "relative_intensity": null, "raman_active": true, "kinetic_energy": "F 80%, Al 16%", "motion": "bends AlF₆ groups"}, {"frequency_cm-1": 448, "symmetry": "T", "relative_intensity": 0, "raman_active": true, "kinetic_energy": "F 82%", "motion": "stretches Al–F antisymmetrically"}, {"frequency_cm-1": 540, "symmetry": "T", "relative_intensity": 7, "raman_active": true, "kinetic_energy": "F 76%, Al 21%", "motion": "stretches Al–F"}, {"frequency_cm-1": 542, "symmetry": "A", "relative_intensity": null, "raman_active": true, "kinetic_energy": "F 85%", "motion": "stretches Al–F"}, {"frequency_cm-1": 599, "symmetry": "T", "relative_intensity": 24, "raman_active": true, "kinetic_energy": "F 51%, Al 48%", "motion": "stretches Al–F antisymmetrically"}, {"frequency_cm-1": 608, "symmetry": "T", "relative_intensity": 100, "raman_active": true, "kinetic_energy": "F 53%, Al 46%", "motion": "stretches Al–F antisymmetrically"}, {"frequency_cm-1": 635, "symmetry": "E", "relative_intensity": null, "raman_active": true, "kinetic_energy": "Al 55%, F 44%", "motion": "stretches Al–F antisymmetrically"}, {"frequency_cm-1": 637, "symmetry": "A", "relative_intensity": null, "raman_active": true, "kinetic_energy": "Al 50%, F 48%", "motion": "stretches Al–F antisymmetrically"}, {"frequency_cm-1": 638, "symmetry": "T", "relative_intensity": 9, "raman_active": true, "kinetic_energy": "Al 51%, F 47%", "motion": "stretches Al–F antisymmetrically"}]}, "ground_state": {"method": "r²SCAN", "program": "dft", "energy_above_hull_meV_per_atom": 0, "magnetic_order": "none"}, "notes_on_the_results": {"notes": ["The Born charges, as means over directions and each element's atoms, are 1.09 for Na, 2.31 for Ca, 2.78 for Al and −1.05 for F. A line's dipole needn't follow from the mean Born charges, since their principal values run from −1.37 to −0.72 for F. A flat surface's strongest phonon polariton, at which the permittivity is −1, lies at 657 cm⁻¹."]}, "run_times": {"this_property": ["r²SCAN DFPT Γ-point phonons, permittivity and Born charges with their ground state (42 atoms, 3×3×3 k-mesh, further k-points of its own for the field's response): 2.5 min on 16 vCPUs (Intel Xeon)."]}}